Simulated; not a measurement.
{"formula": "Y5GeSi2", "space_group": "I4/mcm", "property": "orbital make-up of the electronic states", "method": {"name": "r²SCAN, with Löwdin's projections of the states", "program": "our DFT code", "known_error": "In our tests on 61 crystals, our DFT code and VASP agreed within 0.05 eV on a centre and 1 point on a share nine times in ten, but another choice of orbitals often changes a share by 10 to 60% of itself, and typically moves a centre by 0.1 eV, or by 0.3 for an early metal's d and 0.7 for a metal's p."}, "notes": ["Our DFT code projects the states on free atoms' orbitals, made orthogonal by Löwdin's method, and our own script averages over energy, so counts and shares are approximate.", "A shell's centre is the mean energy of the middle 80% of its filled states, over all its element's atoms, and its marks are the means around their 10% and 90% points. Its count includes its share of the bonds, so a formally empty shell has one too.", "Energies are from the Fermi level, and states are counted down to −17 eV. A shell may have gaps between its marks, so its centre is a mean and needn't be a level. Weight in a distant band can pull a mark far out, and the centre too.", "Densities of states are of both spins, and are converged to about 5%, except beside narrow peaks and in dips. Those at the Fermi level are averaged over about 0.1 eV, so beside a steep edge they take in its tail.", "The rest of the states lies in shells that aren't named, such as most elements' outer s, or in no orbital, as between the atoms. Most metals' empty p shells aren't projected on, so their neighbours' counts and shares take in part of that weight.", "The d shell of Y is wide enough to take in part of the neighbours' states, so its weight in the filled states and at the Fermi level can be too high."], "caution": "The crystal's structure or ground state is in some doubt; see the notes after the results.", "values": {"filled_shells": {"Y 4d": {"electrons_per_atom": 2.1, "centre_eV": -1.87, "lower_mark_eV": -6.0, "upper_mark_eV": -0.2}, "Ge 4s": {"electrons_per_atom": 1.4, "centre_eV": -8.46, "lower_mark_eV": -8.8, "upper_mark_eV": -7.6}, "Ge 4p": {"electrons_per_atom": 3.3, "centre_eV": -2.27, "lower_mark_eV": -3.6, "upper_mark_eV": -1.5}, "Si 3p": {"electrons_per_atom": 3.1, "centre_eV": -2.49, "lower_mark_eV": -4.2, "upper_mark_eV": -1.2}}, "states_at_the_fermi_level_per_eV_per_atom": 0.95, "mean_states_per_eV_per_atom_in_ranges_from_the_fermi_level": {"−1.5 to 0 eV": 0.49, "−0.3 to 0 eV": 0.69, "0 to 0.3 eV": 1.04, "0 to 1.5 eV": 0.76}, "shares_at_the_fermi_level_percent": {"Y 4d": 85, "Si 3p": 5, "Ge 4p": 2, "the rest": 8}, "states_at_the_fermi_level_per_eV_per_atom_of_its_element": {"Y 4d": 1.3, "Ge 4s": 0.017, "Ge 4p": 0.13, "Si 3p": 0.18}}, "structure": {"cell": {"a": 7.596, "c": 13.589}, "sites": [["Y", "4c", 0, 0, 0], ["Y", "16l", 0.1686, 0.6686, 0.1437], ["Ge", "4a", 0, 0, 0.25], ["Si", "8h", 0.3715, 0.8715, 0]], "relaxed_in": "r²SCAN", "starting_structure": "a calculated one from the Alexandria database"}, "ground_state": {"method": "r²SCAN", "program": "our DFT code", "energy_above_hull_meV_per_atom": 59, "magnetic_order": "ferromagnetic"}, "notes_on_the_results": {"notes": ["Within 1.5 eV of the Fermi level the density of states, per eV and atom and averaged over about 0.1 eV, is highest (1.21) at +0.40 eV. It stays above half of that from −0.18 to +0.93 eV. Within 1.5 eV of the Fermi level it is lowest (0.062) at −1.20 eV.", "The remaining notes are on the crystal's structure and ground state.", "DFT often gives a metal weak moments that the real one lacks, so this one's may not be real."]}, "run_times": {"this_property": ["Our DFT code, r²SCAN single point with density of states (16 atoms, 6×6×6 k-mesh, 10×10×10 k-mesh for the density of states, spin-polarised): 91 s on 16 vCPUs (AMD EPYC)."]}}